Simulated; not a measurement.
{"formula": "Rb3TlNp2Se6", "space_group": "C2/m", "property": "Mössbauer parameters", "of": {"nucleus": "237Np"}, "method": {"name": "r²SCAN+rVV10", "program": "dft", "known_error": "In our tests its isomer shifts missed 6 measured ones by 6 mm/s on average, of a range of 92."}, "notes": ["The parameters are for atoms at rest. They are calculated with harder PAW data than usual. Velocities are for the γ ray of 59.54 keV. The coupling is eQVzz, for the ground level's tabulated quadrupole moment Q of +3886 mb (Stone, IAEA, INDC(NDS)-0833, 2021).", "The isomer shift is against NpAl₂, from the density at the nucleus by a straight line that is fitted to the measured shifts of 6 sites. So few sites, of which only one is in a metal, make the known error itself unsure. The one of Np(VI) was missed by 16 mm/s when it was left out of the fit. We haven't compared this nucleus's calculated couplings with measured ones.", "Spin–orbit coupling is left out, which can move the gradients at and beside Tl and Np. In our tests it moved some heavy elements' by next to nothing, and Bi's in Bi₂Se₃ by over half.", "The gradients are those of the magnetic state, whose order, uneven filling of the orbitals or slight distortion can give a site a gradient or an asymmetry that the structure's symmetry forbids.", "The remaining notes are on the crystal's structure and ground state.", "A partly filled 5f shell has several states in r²SCAN, and a calculation can end in one that is up to 0.1 eV per atom above the lowest, with another gap and another ranking of the magnetic orders.", "The ground state's moments on neptunium are the spins alone, without the orbital moments that spin–orbit coupling brings. The real moments on neptunium, and their order, may be quite different, or they may vanish.", "r²SCAN puts the filled 5f levels of neptunium too high and the empty ones too low, so the real gap may be much wider than r²SCAN's.", "With spin–orbit coupling a gap in r²SCAN+rVV10 is usually too narrow, so it needn't be nearer the real one than the gap without.", "r²SCAN+rVV10 can choose the wrong magnetic order, or give one to a crystal that really has none."], "structure": {"cell": {"a": 19.808, "b": 4.304, "c": 9.43, "beta": 105.35}, "sites": [["Rb", "2a", 0, 0, 0], ["Rb", "4i", 0.3491, 0, 0.6604], ["Tl", "2c", 0, 0, 0.5], ["Np", "4i", 0.33, 0, 0.1649], ["Se", "4i", 0.174, 0, 0.6384], ["Se", "4i", 0.1787, 0, 0.052], ["Se", "4i", 0.4702, 0, 0.2409]], "relaxed_in": "r²SCAN+rVV10", "starting_structure": "a calculated one from the Alexandria database"}, "values": {"sites": {"Np": {"isomer_shift_mm_per_s": 1, "quadrupole_coupling_mm_per_s": null}}}, "ground_state": {"method": "r²SCAN+rVV10", "program": "dft", "energy_above_hull_meV_per_atom": 16, "magnetic_order": "antiferromagnetic"}, "notes_on_the_results": {"notes": ["At Np the calculation gives a quadrupole coupling eQVzz of +20.65 mm/s, from Vzz = +10.6 at 77° to its shortest bond (to Se) and η = 0.43, with Vzz in 10²¹ V/m².", "No quadrupole coupling is given as a value, since the f shell may be partly filled, and this calculation can't be relied on for which of its orbitals are filled.", "No hyperfine field is given, since at Np it usually comes mostly from the 5f electrons' orbital moment, which needs spin–orbit coupling."]}, "run_times": {"this_property": ["r²SCAN+rVV10 single point with electric field gradients (12 atoms, 120 k-points, spin-polarised, 800 eV cutoff): 14 min on 16 vCPUs (Intel Xeon)."]}}